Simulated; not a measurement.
{"formula": "TiPdCuSn", "space_group": "F-43m", "property": "plasma frequency and Fermi velocity", "method": {"name": "r²SCAN", "program": "The DFT code and BoltzTraP2 26.3.1", "known_error": "In our tests on 28 metals, its plasma frequencies missed the measured ones by 13% in the median and were mostly too high, most of all in the magnets Fe and FeSn, at 1.7 and 2.6 times the measured."}, "notes": ["BoltzTraP2 interpolated the bands from 120 irreducible k-points. The sums over the Fermi surface are at 300 K, without spin–orbit coupling. The plasma frequency is Drude's, unscreened. All electrons are taken to have one mean free path λ, which isn't calculated. Correlations that make electrons heavier are left out."], "structure": {"cell": {"a": 6.33}, "sites": [["Ti", "4a", 0, 0, 0], ["Pd", "4c", 0.25, 0.25, 0.25], ["Cu", "4d", 0.75, 0.75, 0.75], ["Sn", "4b", 0.5, 0.5, 0.5]], "relaxed_in": "r²SCAN", "starting_structure": "a calculated one from the Open Quantum Materials Database"}, "values": {"plasma_frequency_eV": 4.2, "rms_fermi_velocity_1e5_m_per_s": 4.77, "resistivity_times_mean_free_path_1e-16_ohm_m2": 13.5}, "ground_state": {"method": "r²SCAN", "program": "dft", "energy_above_hull_meV_per_atom": 116, "magnetic_order": "none"}, "notes_on_the_results": {"notes": ["On their own k-mesh, these sums have 0.47 states per eV and atom at the Fermi level."]}, "run_times": {"this_property": ["r²SCAN single point with band energies, 3 runs (4 atoms, 9×9×9 k-mesh): from 8 s (bands at 56 k-points) to 20 s (bands at 320 k-points) on 4 vCPUs, summing to 36 s.", "BoltzTraP2, band interpolation and Boltzmann transport, 2 runs (4 atoms, 2 bands): 5 s (56 irreducible k-points) and 5 s (120 irreducible k-points) on 4 vCPUs (Intel Xeon).", "Together these used 3.1 vCPU-minutes."]}}